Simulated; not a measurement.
{"formula": "AgCuF3", "space_group": "C2/m", "property": "band gap", "method": {"name": "HSE06, without phonons or spin–orbit coupling", "program": "dft", "known_error": "In our tests on 44 magnetic insulators of 3d metals, HSE06 missed the measured gap, mostly an edge of absorption, by 0.7 eV on average, and was usually too wide."}, "notes": ["Whether the gap is direct is judged in the zone of the magnetic cell, which is twice as large as the crystal's primitive cell and folds its bands.", "Excitations within a partly filled d shell can absorb light far below this gap.", "The remaining notes are on the crystal's structure and ground state.", "r²SCAN can choose the wrong magnetic order, or give one to a crystal that really has none."], "caution": "The crystal's structure or ground state is in some doubt; see the notes after the results.", "values": {"band_gap_eV": 3.18, "gap_type": "indirect", "least_direct_gap_eV": 3.22, "sizes_of_the_largest_moments_within_atomic_spheres_μB": {"Cu": 0.81}}, "structure": {"cell": {"a": 10.618, "b": 3.857, "c": 6.449, "beta": 103.38}, "sites": [["Ag", "4i", 0.1153, 0, 0.4167], ["Cu", "4i", 0.3719, 0, 0.0827], ["F", "4i", 0.14, 0, 0.9236], ["F", "4i", 0.3461, 0, 0.3602], ["F", "4i", 0.4063, 0, 0.8087]], "relaxed_in": "r²SCAN", "starting_structure": "a calculated one from the Alexandria database"}, "ground_state": {"method": "r²SCAN", "program": "dft", "energy_above_hull_meV_per_atom": 17, "band_gap_eV": 1.31, "magnetic_order": "antiferromagnetic"}, "notes_on_the_results": {"notes": ["The remaining notes are on the crystal's structure and ground state.", "The crystal lies 17 meV per atom above another structure of this formula, one from the Materials Project in space group P-1."]}, "run_times": {"this_property": ["HSE06 single point with band energies (20 atoms, 36 k-points, bands at 8 k-points, spin-polarised): 71 s on 16 vCPUs (AMD EPYC)."]}}